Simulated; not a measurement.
{"formula": "C15H13Cl2N3O5Pt", "space_group": "P-1", "property": "Bader charges", "method": {"name": "r²SCAN+rVV10, with Bader's analysis of the density", "program": "our DFT code", "known_error": "In our tests on over 100 crystals, our DFT code's and VASP's mean charges of an element differed by 0.01 e in the median, and by about 0.3 e at most, in perchlorates, where our DFT code's match a calculation with all the electrons."}, "notes": ["Sites are numbered by element in the order of the structure's list, and are given only where an element's atoms differ by 0.05 e or more.", "A Bader charge is not an oxidation state: in a salt it's usually smaller, and in an alloy it also counts how the atoms share the space.", "Our own script averages the atoms' charges, and gives any maximum of the density on a bond between two like atoms of a non-metal or metalloid to those atoms.", "The values leave out spin–orbit coupling."], "caution": "The crystal's structure or ground state is in some doubt; see the notes after the results.", "structure": {"cell": {"a": 6.49, "b": 10.146, "c": 13.197, "alpha": 104.64, "beta": 103.81, "gamma": 90.03}, "sites": [["N", "2i", 0.1942, 0.4396, 0.3232], ["N", "2i", 0.2335, 0.6753, 0.4595], ["N", "2i", 0.2928, 0.6112, 0.6398], ["H", "2i", -0.0345, 0.944, 0.1325], ["H", "2i", 0.1214, 0.3841, 0.0166], ["H", "2i", 0.1342, 0.1851, 0.0993], ["H", "2i", 0.1497, 0.6195, 0.1373], ["H", "2i", 0.1647, 0.8204, 0.254], ["H", "2i", 0.1975, 0.9252, 0.1279], ["H", "2i", 0.1873, 0.2302, 0.2965], ["H", "2i", 0.2132, 0.0256, 0.4063], ["H", "2i", 0.2778, 1.005, 0.5944], ["H", "2i", 0.3161, 0.9503, 0.7508], ["H", "2i", 0.3192, 0.4576, 0.7179], ["H", "2i", 0.3702, 0.6172, 0.9007], ["H", "2i", 0.3664, 0.8688, 0.9177], ["Pt", "2i", 0.2454, 0.4967, 0.486], ["C", "2i", 0.1364, 0.4, 0.1023], ["C", "2i", 0.1468, 0.2898, 0.1472], ["C", "2i", 0.1526, 0.5311, 0.1692], ["C", "2i", 0.1767, 0.3132, 0.2581], ["C", "2i", 0.1804, 0.5494, 0.2794], ["C", "2i", 0.1911, 0.8099, 0.3355], ["C", "2i", 0.2006, 0.6828, 0.3568], ["C", "2i", 0.219, 0.9255, 0.4216], ["C", "2i", 0.2549, 0.9146, 0.5274], ["C", "2i", 0.2605, 0.785, 0.5447], ["C", "2i", 0.2921, 0.7484, 0.6474], ["C", "2i", 0.3204, 0.5673, 0.7295], ["C", "2i", 0.3181, 0.8425, 0.7468], ["C", "2i", 0.3481, 0.6574, 0.8306], ["C", "2i", 0.346, 0.7967, 0.8394], ["O", "2i", 0.1058, 0.9906, 0.1588], ["O", "2i", 0.3082, 0.1518, 0.9208], ["O", "2i", 0.3589, 0.3715, 0.8953], ["O", "2i", 0.3742, 0.1745, 0.7563], ["O", "2i", 0.3513, 0.7689, 0.0818], ["Cl", "2i", 0.2589, 0.2827, 0.5183], ["Cl", "2i", 0.421, 0.2328, 0.8717]], "relaxed_in": "r²SCAN+rVV10", "starting_structure": "a measured one from the Crystallography Open Database"}, "values": {"mean_charges_e": {"N": -1.24, "H": 0.2, "Pt": 0.81, "C": 0.2, "O": -1.09, "Cl": 1.37}, "charges_of_unlike_sites_e": {"H1": 0.61, "H2": 0.11, "H3": 0.14, "H4": 0.11, "H5": 0.12, "H6": 0.6, "H7": 0.14, "H8": 0.11, "H9": 0.13, "H10": 0.13, "H11": 0.14, "H12": 0.13, "H13": 0.11, "C1": 0.0, "C2": 0.01, "C3": 0.01, "C4": 0.5, "C5": 0.46, "C6": 0.03, "C7": 0.52, "C8": 0.0, "C9": 0.01, "C10": 0.52, "C11": 0.47, "C12": 0.49, "C13": 0.0, "C14": 0.01, "C15": 0.0, "O1": -1.22, "O2": -1.05, "O3": -1.06, "O4": -1.06, "O5": -1.05, "Cl1": -0.56, "Cl2": 3.3}, "mean_basin_volumes_Å3": {"N": 10.6, "H": 5.3, "Pt": 18.4, "C": 10.3, "O": 18.4, "Cl": 17.7}}, "ground_state": {"method": "r²SCAN+rVV10", "program": "our DFT code", "energy_above_hull_meV_per_atom": 422, "magnetic_order": "none"}, "notes_on_the_results": {"notes": ["The remaining notes are on the crystal's structure and ground state.", "In our tests on crystals of molecules, so narrow a gap in r²SCAN+rVV10 was typically 25 to 40% narrower than HSE06's."]}, "run_times": {"this_property": ["Our DFT code, r²SCAN+rVV10 single point with Bader charges (78 atoms, 54 k-points): 1.8 min on 16 vCPUs (Intel Xeon)."]}}